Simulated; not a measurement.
{"formula": "Sc2Si2O7", "space_group": "Fd-3m", "property": "point defect", "of": {"defect": "Cl on O's site", "site": ["O", "48f", 0.4261, 0.125, 0.125]}, "method": {"name": "r²SCAN supercell at one k-point, searched from several starting structures in PBEsol, corrected for its size, and set against HSE06's band edges", "program": "VASP 6.6.1, with our DFT code for the band edges and the permittivity, and pydefect 0.10.1 for the correction", "known_error": "Twenty donors' levels were 0.15 eV from measured ones on average, but the seven deeper than 0.1 eV were 0.4 off and the worst 1.4; formation energies were 0.5 eV off for Schottky and Frenkel pairs, nearly all in halides, and a like calculation of neutral oxygen vacancies was 0.8 eV off."}, "notes": ["Cl₂ and O₂ are taken as no richer than at 1000 K and 1 bar, and all else is at 0 K.", "The remaining notes are on the crystal's structure and ground state.", "The measured crystal that matches it was made under high pressure, and may be only metastable at normal pressure.", "A real form can lie above another if it is made at high pressure or temperature. DFT can also misrank two forms, as r²SCAN puts rutile above anatase, and hcp Co above bcc.", "The gap in r²SCAN is typically 20 to 30% too narrow, by our tests."], "caution": "Some of these results are doubtful; see the notes after them.", "structure": {"origin_choice": 2, "cell": {"a": 9.286}, "sites": [["Sc", "16c", 0, 0, 0], ["Si", "16d", 0.5, 0.5, 0.5], ["O", "8a", 0.125, 0.125, 0.125], ["O", "48f", 0.4261, 0.125, 0.125]], "relaxed_in": "r²SCAN", "starting_structure": "a measured one from the Crystallography Open Database"}, "values": {"host_band_gap_eV": 5.67, "stable_charges": [1, 0], "further_charges_may_be_stable": true, "transition_levels": [{"charges": "+1/0", "above_valence_band_eV": 4.88, "below_conduction_band_eV": 0.79, "kind": "electron localised at the defect"}], "formation_energy_with_fermi_level_at_valence_band_top_eV": {"+1": 0.15, "0": 5.04}, "formation_energy_with_fermi_level_in_mid_gap_eV": 2.99, "growth_for_these_energies": {"favours_the_defect": "most", "chemical_potentials_from_elements_at_0_K_eV": {"Cl": -2.4, "O": -4.53}, "in_equilibrium_with": ["the phases into which the crystal would decompose, in its place", "elemental Si", "solid SiO₂ from the Materials Project", "solid Sc₂SiO₅ from the Materials Project", "solid ScOCl (structure by analogy)"]}, "unpaired_electrons": {"+1": 0, "0": 1}, "capture_of_a_carrier": {"charge_before": 0, "captures": "hole", "zero_phonon_line_eV": 4.88, "relaxation_energy_eV": 0.76, "mean_phonon_energy_meV": 77, "huang_rhys_factor": 9.9, "classical_barrier_to_nonradiative_capture_eV": 5.58, "emission_peak_if_radiative_eV": 4.12, "emission_width_at_300_K_eV": 0.6}}, "ground_state": {"method": "r²SCAN", "program": "our DFT code", "energy_above_hull_meV_per_atom": 68, "magnetic_order": "none"}, "notes_on_the_results": {"notes": ["Charges from +1 to −1 were calculated, in a supercell of 88 atoms whose images lie 9.3 Å apart. There, at one mean-value k-point, away from Γ, VASP relaxed ten defect structures with PBEsol, and then, with r²SCAN, the best at each charge that the defect held. A relaxation stops, often at its first step in the second functional, once it is predicted to gain under 4 meV more in the first or 8 meV in the second, and that gain is counted. One that runs out of steps may have up to 50 meV left. The size correction (after Kumagai and Oba) uses a static permittivity of 23. Of two sites it is on the one that is lowest at a charge of +1, by 2.12 eV in PBEsol. Its other charges were started only there, and on another site its levels may differ.", "Aligned by the mean electrostatic potential, HSE06's valence-band top lies 0.78 eV below r²SCAN's, and its conduction-band bottom 0.55 eV above r²SCAN's, whose gap is 4.35 eV with the supercell's settings. Unless it is said below, a deep level stays put while those edges move, so its depth changes by that edge's shift.", "At the level (+1/0) the electron is localised on a single Sc (one with 1 Cl and 7 O neighbours). Its energy is taken from the orbital that it fills, in the distorted cell with that orbital empty, since r²SCAN would spread it out, and moves with the conduction-band bottom from r²SCAN to HSE06. It isn't known whether the defect can turn negative, since no starting structure put a second electron into the first one's distortion.", "At a charge of +1, it has 2 Si at 2.11 Å, 4 O at 2.51 Å and 2 Sc at 2.52 Å, where O had 2 Si at 1.78 Å, 2 Sc at 2.32 Å and 4 O at 2.42 Å. At a charge of 0 the defect has the localised electron. 63% of its orbital is on one Sc, with 13% on another Sc nearby. The first Sc's 7 bonds to O, of 2.00 to 2.68 Å, change by between −0.09 and +0.10 Å, and its bond to Cl, of 2.52 Å, shortens by 0.04 Å.", "These energies put the crystal 37 meV per atom above its competing phases of other formulas, so it is taken as level with them, which narrows the chemical potentials' range or fixes them.", "At a charge of 0 the defect can capture a hole from the valence-band top, which frees 4.88 eV. The atoms then move, by 1.5 amu^½ Å in mass-weighted distance, and give 0.76 eV to phonons, so the emission peaks at 4.12 eV. Of that relaxation, 0.37 eV is the correction for the cell's size, mostly for the ions' polarisation beyond it. The motion and its forces are only those within the cell. By the forces that set off that motion, the phonons' mean energy is 77 meV, and so the Huang–Rhys factor is 9.9. That makes the band 0.57 eV wide at half its height in the cold, and 0.60 eV at 300 K. The two states' parabolas cross 5.6 eV up, which is the classical barrier to capture without light. Any error in HSE06's gap passes into these energies. Stiff modes rule the phonons' mean energy, so the Huang–Rhys factor is a lower bound. The hole is taken from its band's edge, though by this method it first traps itself in this crystal, by 0.56 eV, which would lower the zero-phonon line by as much. In our tests in GaN, this method's emission peaks were 0.15 to 0.9 eV too low.", "At a charge of −1 the extra electrons spread widely from each of the search's usual starting structures that settled in PBEsol, whose conduction band lies too low. A DX centre isn't ruled out.", "By this method an electron also traps itself in the perfect crystal, by 0.60 eV, so no more than the rest of its depth binds it to the defect.", "Only the nearest neighbours are listed, so longer bonds may be left out. HSE06 often makes so wide a gap too narrow, by a few tenths of an eV or, in the widest, by over 2 eV, so levels may lie further from one edge or both than is given, and one just inside the true gap may be missed. The edges' error also passes into the formation energies of charged states, and of those with a shallow or localised carrier.", "The remaining notes are on the crystal's structure and ground state.", "The crystal lies 68 meV per atom above another structure of this formula, a measured one (COD 1528085) in space group C2/m."]}, "run_times": {"this_property": ["Our DFT code, r²SCAN single point (22 atoms, 4×4×4 k-mesh): 7 s on 4 vCPUs (AMD EPYC).", "Our DFT code, HSE06 single point with band energies (22 atoms, 3×3×3 k-mesh, bands at 3 k-points): 28 s on 16 vCPUs (AMD EPYC).", "Our DFT code, r²SCAN single point with band energies (22 atoms, 5×5×5 k-mesh, bands at 4 k-points): 4 s on 4 vCPUs (Intel Xeon 6975P-C).", "Our DFT code, r²SCAN DFPT Γ-point phonons, permittivity and Born charges with their ground state (22 atoms, 4×4×4 k-mesh, further k-points of its own for the field's response): 33 s on 16 vCPUs (AMD EPYC).", "pydefect, finite-size charge corrections, 12 runs: 2 to 5 s each on 4 vCPUs (AMD EPYC), summing to 28 s.", "Its runs, timed or not, include those on the perfect crystal, and any on an element, but not those behind its hull of competing phases."]}}